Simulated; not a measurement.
{"material": "A free film of monoclinic (P2₁/c) Hf0.5Zr0.5O2 with (010) faces, 6 layers of cations thick, at -3% biaxial strain, bare", "series": ["A free film of monoclinic (P2₁/c) Hf0.5Zr0.5O2 with (010) faces, 6 layers of cations thick, bare. What changes is the strain.", "A free film of Hf0.5Zr0.5O2 with faces that come from the fluorite cube's {100}, 6 layers of cations thick, at -3% biaxial strain, bare. What changes is the phase and its face.", "A free film of a compound in the phase monoclinic (P2₁/c) with (010) faces, 6 layers of cations thick, at -3% biaxial strain, bare. What changes is the compound."], "method": "Plane-wave PAW DFT in VASP 6.6.1, with static nuclei and a 600 eV cutoff, on a neutral periodic film of Zr6Hf6O24 with 14 Å of vacuum and a dipole correction. It was cut from the crystal's r²SCAN+rVV10 structure (indexed on a cell of 5.107, 5.209 and 5.268 Å at 90.0°, 99.2° and 90.0°), with a face of 4.954 × 5.110 Å at 80.8°. Hf and Zr fill alternate planes, which cross the film. Energies are on a 2×2 k-mesh that is shifted off Γ. Levels are on a 2×2 one with Γ, which can miss a band's edge, and so are HSE06's energies, as differences from r²SCAN+rVV10's. One-shot HSE06 is HSE06's energy and levels on r²SCAN+rVV10's orbitals, without self-consistency. There is no vibrational energy, substrate or electrode. The learned potential PET-MAD, with an electrostatic term of ours, relaxed 576 arrangements of a face on 1 cut between the layers of cations, with the inside held, and then 14 whole films. It also relaxed 16 starts made from the forms that like films take at another thickness or strain, in a smaller cell or in a like compound, or from its own with Hf and Zr exchanged. With steps from PET-MAD, r²SCAN+rVV10 relaxed 2 structures, and this is the lowest that keeps the phase. The others ended +0.02 eV from it. No larger cell was searched, and no other phase unless this film or a like one fell into it. Every atom was free, with no symmetry. The other functionals' values are single points on that structure and on its crystal's. By our own marks, a film keeps its phase if at most a twentieth of its middle layers' bonds break, as few are new, and as vectors they lie within 0.42 Å of the crystal's on average. A bond that moves by over 1.2 Å counts as broken.", "known_errors": ["r²SCAN+rVV10's bare surface energies, as means over Wulff shapes, against 17 measured on oxides, nearly all by calorimetry on powders: 28% off on average (our mark is 25%), and 7 are too large in size; the changes between them are 79% off (mark 50%), and 37 of 49 go the right way. This missed our marks. The measurements disagree too: monoclinic ZrO2 has 3.45 J/m² by its heat of solution (Radha et al., 2009), and 1.93 by that of adsorbing water (Drazin and Castro, 2015).", "r²SCAN+rVV10's shifts of the outer atoms, against 18 from diffraction on TiO2, Al2O3, MgO and ZnO: 64% off on average (our mark is 40%), and 12 are too large in size; 16 of 18 have the right sign. This missed our marks.", "The crystals' ionisation energies in HSE06, one-shot or self-consistent, against 9 from photoemission on oxides and GaN: 7% off on average (our mark is 10%), and 3 are too large in size; the changes between them are 71% off (mark 50%), and 24 of 27 go the right way. This missed our marks.", "A search with twice the effort, from another seed, found a lower form, by over 0.02 J/m², in 0 of 40 bare films that keep their phase. The largest gain was 0.00 J/m², or 0% of their mean surface energy.", "The records give the forms so found, but a film with no such start may have missed as much.", "In PBEsol, Quantum ESPRESSO's energies for each area differ from VASP's by 1.1% on average, in 82 of our bare films.", "On average over the 306 of our bare Hf0.5Zr0.5O2 films that had both, one-shot HSE06 differs from self-consistent HSE06 by 0.2% in the energy for each area, +0.05 eV (+0.6%) in the ionisation energy and +0.13 eV (+2.4%) in the gap."], "thickness_at_the_crystal's_density_nm": 1.6, "r²SCAN+rVV10_phase": "Of the 42 bonds that its middle has as cut, it has broken 2, and it has made 0 new. As vectors they lie 0.24 Å from the crystal's. The coordination there is 6.6. So it keeps its phase.", "energies": {"about": "The film's energy over that of its crystal under the same strain, for the area of its two faces, so it's their mean.", "surface_energy_J_per_m2": {"r²SCAN+rVV10": 1.725, "r²SCAN": 1.475, "PBEsol": 1.4, "LDA": 1.64, "one-shot HSE06": 1.325, "HSE06": 1.321, "spread_as_percent_of_the_main_value": 23}, "the_compound's_usual_phase": "monoclinic (P2₁/c)", "the_film's_energy_over_that_phase's_crystal_meV_per_cation": {"r²SCAN+rVV10": 499.6, "r²SCAN": 450.4, "PBEsol": 412.4, "LDA": 446.6, "one-shot HSE06": 409.4, "HSE06": 409.2}, "its_own_crystal's_part_of_that_meV_per_cation": {"r²SCAN+rVV10": 51.2, "r²SCAN": 67.0, "PBEsol": 48.6, "LDA": 20.2, "one-shot HSE06": 65.0, "HSE06": 65.7}}, "r²SCAN+rVV10_stress": {"about": "The film's stress beyond its crystal's, as the mean of its two faces. It's positive where a face would shrink, and x is along the cell's first axis.", "surface_stress_N_per_m": {"xx": -1.63, "yy": 0.41, "xy": 0.43}, "the_crystal's_own_GPa": {"xx": -8.73, "yy": -7.94, "xy": 2.96}}, "levels_eV": {"the_top's_vacuum_over_the_bottom's": {"r²SCAN+rVV10": -0.04, "r²SCAN": -0.04, "PBEsol": -0.04, "LDA": -0.04, "HSE06": -0.04}, "about_the_edges": "Against the vacuum beside each face. The film's own edges are its last filled and first empty levels, wherever in the film they lie. The crystal's edges are those of the bulk, placed by the mean potential at the middle layers' cations, so they leave out surface states and confinement.", "the_film's_own_edges": {"r²SCAN+rVV10": {"top": {"ionisation_energy": 8.39, "electron_affinity": 4.29}, "bottom": {"ionisation_energy": 8.43, "electron_affinity": 4.33}, "gap": 4.1}, "one-shot HSE06": {"top": {"ionisation_energy": 9.14, "electron_affinity": 3.82}, "bottom": {"ionisation_energy": 9.18, "electron_affinity": 3.86}, "gap": 5.32}, "HSE06": {"top": {"ionisation_energy": 9.17, "electron_affinity": 3.93}, "bottom": {"ionisation_energy": 9.21, "electron_affinity": 3.97}, "gap": 5.24}}, "the_crystal's_edges": {"r²SCAN+rVV10": {"top": {"ionisation_energy": 8.33, "electron_affinity": 3.91}, "bottom": {"ionisation_energy": 8.37, "electron_affinity": 3.95}, "gap": 4.42}, "one-shot HSE06": {"top": {"ionisation_energy": 9.07, "electron_affinity": 3.47}, "bottom": {"ionisation_energy": 9.11, "electron_affinity": 3.51}, "gap": 5.6}, "HSE06": {"top": {"ionisation_energy": 9.11, "electron_affinity": 3.58}, "bottom": {"ionisation_energy": 9.15, "electron_affinity": 3.62}, "gap": 5.53}}}, "r²SCAN+rVV10_structure": {"about": "Coordinations are Hoppe's effective ones, with their weighted bond lengths. An anion's charge is Bader's, with its hydrogens'. A face's anions are those down to 1.2 Å under its outer layer of cations.", "space_group_within_0.05_A": "P1", "its_cut_leaves_two_like_faces": true, "the_crystal": {"coordination": 6.8, "bond_A": 2.124, "bader_charge_e": 2.65, "anions": ["4 O on 3 cations at 2.09 Å, -1.31 e", "4 O on 4 cations at 2.17 Å, -1.34 e"]}, "layers_of_cations_from_the_top": {"coordination": [5.2, 6.4, 6.6, 6.6, 6.4, 5.2], "bond_A": [2.056, 2.113, 2.113, 2.113, 2.111, 2.056], "bader_charge_e": [2.6, 2.64, 2.65, 2.65, 2.64, 2.6]}, "spacings_between_them_A": [2.473, 2.712, 2.645, 2.716, 2.466], "their_changes_from_the_crystal's_percent": [-7.0, 2.0, -0.5, 2.1, -7.3], "each_face's_anions_and_any_foreign_ones_inside": {"top": ["2 O on 2 cations at 1.96 Å, -1.23 e", "2 O on 4 cations at 2.20 Å, -1.36 e"], "bottom": ["2 O on 2 cations at 1.96 Å, -1.23 e", "2 O on 4 cations at 2.20 Å, -1.36 e"]}, "cell_A": [[4.954, 0.0, 0.0], [0.817, 5.045, 0.0], [0.0, 0.0, 29.2]], "fractional_positions": {"O": "0.4985 0.5156 0.7605; 0.9963 0.0202 0.7598; 0.9920 0.5256 0.6951; 0.4992 0.0132 0.6928; 0.5001 0.5103 0.6700; 0.9873 0.0423 0.6656; 0.0867 0.6376 0.6071; 0.5410 0.0244 0.5972; 0.5886 0.5300 0.5842; 0.0706 0.1681 0.5748; 0.9199 0.8314 0.5189; 0.4358 0.0351 0.5015; 0.4354 0.5396 0.4987; 0.9155 0.3347 0.4801; 0.0634 0.6639 0.4231; 0.6003 0.0365 0.4175; 0.5398 0.5332 0.4023; 0.0977 0.1279 0.3917; 0.9893 0.5334 0.3334; 0.5046 0.0002 0.3305; 0.4953 0.5097 0.3071; 0.9981 0.0124 0.3047; 0.9935 0.5084 0.2399; 0.5012 0.0105 0.2395", "Zr": "0.2493 0.7669 0.7238; 0.2476 0.2772 0.6354; 0.7213 0.2367 0.5375; 0.2815 0.3016 0.4468; 0.7428 0.2494 0.3603; 0.2493 0.2597 0.2761", "Hf": "0.7471 0.2668 0.7216; 0.7406 0.7553 0.6407; 0.2816 0.8014 0.5528; 0.7222 0.7349 0.4624; 0.2447 0.7676 0.3628; 0.7476 0.7589 0.2781"}}, "run_times": ["a crystal's r²SCAN+rVV10 relaxation in VASP, with steps from PET-MAD, 5 runs (12 to 24 atoms): 246 to 776 s each on 16 vCPUs (AMD EPYC, Intel Xeon).", "a crystal's r²SCAN+rVV10 relaxation in VASP, with steps from PET-MAD (12 atoms): 912 s on 8 vCPUs (AMD EPYC).", "a search of the faces with the learned potential PET-MAD, 2 runs (36 atoms): 204 to 958 s each on 16 vCPUs (AMD EPYC, Intel Xeon).", "a film's r²SCAN+rVV10 relaxation in VASP, with steps from PET-MAD, 2 runs (36 atoms): 507 to 590 s each on 16 vCPUs (AMD EPYC, Intel Xeon).", "relaxations with the learned potential PET-MAD, 2 runs (36 atoms): 38 to 53 s each on 8 vCPUs (AMD EPYC, Intel Xeon).", "a film's single points in VASP, in r²SCAN+rVV10, r²SCAN, PBEsol and the LDA, with Bader's charges by critic2 (36 atoms): 855 s on 16 vCPUs (Intel Xeon).", "a film's one-shot HSE06 single point in VASP, after one in r²SCAN+rVV10 (36 atoms): 349 s on 16 vCPUs (AMD EPYC).", "a film's HSE06 single point in VASP, after one in r²SCAN+rVV10 (36 atoms): 2,758 s on 32 vCPUs (Intel Xeon).", "a crystal's single points in VASP, in r²SCAN+rVV10, r²SCAN, PBEsol and the LDA, with Bader's charges by critic2, 2 runs (12 atoms): 145 to 161 s each on 8 vCPUs (AMD EPYC, Intel Xeon).", "a crystal's one-shot HSE06 single point in VASP, after one in r²SCAN+rVV10, 3 runs (12 atoms): 94 to 210 s each on 8 vCPUs (AMD EPYC, Intel Xeon).", "a crystal's HSE06 single point in VASP, after one in r²SCAN+rVV10, 2 runs (12 atoms): 591 to 1,157 s each on 16 vCPUs (AMD EPYC).", "a crystal's single points in VASP, in r²SCAN+rVV10, r²SCAN, PBEsol and the LDA, with Bader's charges by critic2 (12 atoms): 322 s on 16 vCPUs (AMD EPYC).", "a crystal's HSE06 single point in VASP, after one in r²SCAN+rVV10 (12 atoms): 929 s on 32 vCPUs (AMD EPYC)."]}